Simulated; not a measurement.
{"material": "amorphous Al₅₀Nb₃₅Ti₁₅ oxide", "nominal_atomic_percent": {"Al": 17.09, "Nb": 11.97, "O": 65.81, "Ti": 5.13}, "how_its_cells_were_made": "The learned potential PET-MAD-S 1.6 cooled 6 melts of about 100 atoms (starting temperature 3300 to 3900 K) at 73 to 86 K/ps, with its pressure corrected to DFT's, to 45% of their starting temperature, and then to 300 K in a few ps. VASP, in r²SCAN+rVV10 without spin, then relaxed each glass's atoms and volume at 0 K. Springs kept the hot anions from pairing. So fast a quench leaves more disorder than a real glass has, and the composition may really crystallise or unmix.", "cell": "Number 5 of 6. One cell's values scatter about the glass's.", "atoms_in_the_cell": {"Al": 18, "Nb": 12, "O": 67, "Ti": 5}, "structure": {"method": "A learned potential's quench, last relaxed in r²SCAN+rVV10 by our DFT code.", "cubic_cell_side_angstrom": 10.598, "positions_angstrom": {"Al": [[5.53, 2.99, 4.65], [0.93, 7.96, 7.94], [6.44, 8.94, 3.38], [1.37, 6.49, 2.49], [9.2, 7.44, 3.9], [2.85, 1.95, 0.64], [3.16, 3.87, 6.73], [0.24, 1.62, 4.33], [5.21, 0.02, 0.21], [7.32, 6.48, 1.66], [7.98, 1.0, 3.42], [7.87, 10.52, 0.36], [4.75, 9.35, 6.09], [0.64, 3.36, 2.25], [1.65, 2.38, 8.99], [7.31, 4.42, 8.75], [2.09, 0.6, 6.86], [7.52, 10.32, 6.06]], "Nb": [[9.94, 4.74, 10.59], [7.08, 7.04, 6.68], [8.86, 3.87, 4.47], [4.54, 4.48, 9.84], [4.4, 0.44, 3.18], [0.01, 4.78, 7.42], [3.99, 7.61, 1.09], [1.61, 9.07, 4.83], [10.16, 7.94, 0.52], [5.02, 1.66, 7.71], [4.02, 6.43, 4.4], [7.02, 3.14, 1.31]], "O": [[10.36, 7.41, 2.39], [8.48, 7.43, 5.58], [1.41, 1.33, 10.48], [9.17, 5.6, 3.93], [2.87, 2.19, 7.59], [6.44, 1.03, 6.71], [5.9, 3.14, 8.68], [4.86, 4.6, 3.99], [3.92, 2.27, 3.71], [6.17, 5.38, 9.72], [5.17, 9.75, 4.43], [2.35, 3.09, 1.87], [0.6, 5.07, 1.71], [6.76, 4.88, 2.02], [6.12, 7.34, 0.68], [10.48, 8.82, 4.41], [2.51, 7.45, 8.48], [8.71, 0.37, 1.88], [6.2, 1.6, 3.58], [2.8, 10.04, 3.58], [3.82, 5.89, 0.2], [4.64, 3.03, 6.17], [8.49, 8.7, 0.37], [7.65, 10.03, 4.29], [3.82, 0.09, 6.71], [4.23, 9.01, 10.57], [7.61, 7.66, 2.98], [10.22, 3.02, 0.83], [5.69, 6.82, 5.26], [7.12, 3.68, 4.93], [9.11, 1.59, 4.68], [0.57, 1.35, 2.6], [6.59, 9.81, 9.89], [4.93, 3.44, 1.1], [0.25, 3.38, 3.98], [3.71, 4.91, 8.16], [8.92, 10.32, 7.08], [4.63, 0.79, 9.27], [2.01, 7.3, 4.08], [8.79, 6.11, 0.76], [5.75, 9.96, 2.05], [5.23, 7.4, 8.15], [3.28, 5.52, 5.9], [1.39, 9.3, 6.78], [7.78, 7.58, 8.47], [9.06, 4.93, 8.76], [0.31, 6.58, 7.06], [9.2, 0.61, 9.95], [7.04, 5.27, 7.18], [9.38, 3.95, 6.31], [3.92, 0.78, 1.31], [1.36, 0.7, 5.27], [8.0, 3.65, 10.43], [6.4, 9.04, 6.61], [0.66, 3.87, 9.09], [10.55, 8.86, 9.06], [6.59, 1.33, 0.61], [2.97, 5.52, 2.82], [1.42, 3.97, 6.55], [0.36, 9.65, 0.96], [0.27, 6.47, 10.08], [3.15, 3.03, 9.9], [3.55, 8.04, 5.87], [4.73, 7.62, 2.91], [8.27, 2.82, 2.67], [2.17, 7.62, 1.35], [0.76, 1.08, 8.0]], "Ti": [[10.49, 0.76, 1.03], [3.69, 6.76, 7.44], [9.98, 10.51, 8.45], [3.86, 3.9, 2.57], [6.45, 8.0, 9.56]]}}, "density": {"method": "The volume that VASP's r²SCAN+rVV10 gave after the learned potential's quench.", "known_error": "It was 4% from the measured density (root mean square) in 45 oxide glasses and dense films.", "g_per_cm3": 4.06}, "thermal_conductivity": {"method": "Calculated by the harmonic theory of Allen and Feldman, in r²SCAN+rVV10 without spin, by our plane-wave PAW DFT code. That relaxed the cell's atoms again at its volume, to 0.003 eV/Å, and found its force constants by perturbation theory, at 500 eV and Γ. They were interpolated to 4×4×4 wavevectors, with the long-ranged forces of the Born charges. A mode's diffusivity sums its couplings to the others by the heat flux, and we gave that sum's delta function a Gaussian's standard deviation of 1.3 meV, which is four spacings of the lower half of the modes. The modes have Bose–Einstein statistics, and the structure is frozen at every temperature. Anharmonicity, the long free paths of sound waves, any electrons' heat and a film's interfaces are left out.", "known_error": "It usually reads low, and it failed its check on films. For about 55 bulk oxide glasses at room temperature, it gave a median 0.8 of the measured value, and 0.65 to 1.1 for eight in ten. About a quarter of those were measured as diffusivities, which we multiplied by our own heat capacities. For 19 oxide and nitride films the median was 0.8 too, but that range was 0.5 to 1.6, and it predicted the changes between one laboratory's films no better than assuming none. In–Zn and In–Ga–Zn oxides read 0.45 to 0.75, and no oxide of Hf or Zr could be checked. Other temperatures are nearly unchecked, and the cold values can be much lower still, as Si₃N₄'s was at 100 K.", "at_300_k_w_per_m_k": 1.08, "along_x_y_and_z_at_300_k_w_per_m_k": [1.04, 1.15, 1.05], "by_temperature_w_per_m_k": {"100 K": 0.469, "150 K": 0.698, "200 K": 0.867, "250 K": 0.991, "300 K": 1.08, "400 K": 1.2, "500 K": 1.27, "600 K": 1.31}}, "dielectric_response": {"method": "Perturbation theory in r²SCAN+rVV10 by our DFT code, on a shifted 2×2×2 mesh, with the ions' part from the harmonic modes at Γ. One soft mode can dominate that part in a cell.", "known_error": "These weren't themselves checked against measurements. In 356 oxide cells both constants were a median 2% above those of a method in VASP, whose static constant erred by about 25% against measured oxides. That one was 1.6 to 1.8 times too high for five of nine films with much La or Zr, and only 0.4 to 0.6 of the four highest measured constants, those of Nb₂O₅, SrTa₂O₆, LaLuO₃ and a bismuth borate.", "electronic_dielectric_constant": 4.04, "static_dielectric_constant": 15.5, "mean_born_charges_e": {"Al": 3.23, "Nb": 5.63, "O": -2.21, "Ti": 4.44}}, "run_times": ["r²SCAN+rVV10 relaxation, perturbation theory with a field and Allen–Feldman sums in our DFT code (102 atoms): 425 s on 16 vCPUs (AMD EPYC)."]}